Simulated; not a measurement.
{"formula": "CoGa2Br6Cl2", "space_group": "C2/m", "property": "refractive index and optical absorption", "method": {"name": "r²SCAN+U+rVV10 by independent particles, moved to HSE06's gap, without excitons, local fields, phonons or spin–orbit coupling", "program": "dft", "known_error": "We have no test on magnets, and in our tests on 54 other crystals with direct gaps over 1.2 eV, it missed the refractive index measured below the gap by 3% on average."}, "notes": ["In a magnet one shift for all transitions is crude, and those within an ion's own shell, which colour many such crystals, are missing. Local fields would lower the index and the absorption most for light polarised perpendicular to its chains.", "The onsets share the error of HSE06's gap. In our tests on 44 magnetic insulators of 3d metals, HSE06 missed the measured gap, mostly an edge of absorption, by 0.7 eV on average, and was usually too wide.", "The remaining notes are on the crystal's structure and ground state.", "In our tests on five chlorides and bromides, the gap in r²SCAN with a U was up to 1.5 eV too narrow.", "r²SCAN+U+rVV10 can choose the wrong magnetic order, or give one to a crystal that really has none."], "structure": {"cell": {"a": 12.12, "b": 8.802, "c": 6.032, "beta": 96.12}, "sites": [["Co", "2a", 0, 0, 0], ["Ga", "4i", 0.1943, 0, 0.6343], ["Br", "4i", 0.3803, 0, 0.7411], ["Br", "8j", 0.0962, 0.2039, 0.7741], ["Cl", "4i", 0.1739, 0, 0.2637]], "relaxed_in": "r²SCAN+U+rVV10 (U = 2.3 eV on Co)", "starting_structure": "a calculated one from the Open Quantum Materials Database"}, "values": {"refractive_index_at_long_wavelengths": 1.86, "electronic_permittivity": 3.45, "refractive_index_at_589_nm": 1.9, "refractive_index_at_589_nm_by_polarisation": {"along b": 1.88, "at 19° from c": 1.88, "at 13° from a": 1.94}, "birefringence_at_long_wavelengths": 0.062, "birefringence_at_589_nm": 0.067, "abbe_number": 28, "onset_of_direct_absorption_at_1_per_μm_eV": 3.88, "onset_above_band_gap_eV": 0.13, "onset_of_direct_absorption_at_10_per_μm_eV": 5.16, "direct_absorption_at_589_nm_per_μm": 0, "efficiency_of_an_ideal_solar_cell_0.5_μm_thick_by_direct_absorption_percent": 0.1}, "ground_state": {"method": "r²SCAN+U+rVV10", "program": "dft", "energy_above_hull_meV_per_atom": 7, "magnetic_order": "antiferromagnetic"}, "notes_on_the_results": {"notes": ["Every transition is moved up by 1.01 eV, which makes the least direct gap 3.75 eV, as in HSE06. That is also its band gap.", "The transition across r²SCAN+U+rVV10's least direct gap is forbidden or nearly so: its Kane energy 2|p|²/m is under 0.01 eV. The first transition at that point whose mean Kane energy is 1 eV or more lies 1.16 eV higher.", "Some polarisation reaches 1 per μm at 3.85 eV, and at 4.16 eV all of them do, a spread of 0.31 eV. The first polarisation lies at 20° from c and the last nearly perpendicular to the bc plane, 73° apart.", "Up to 11 eV, the mean ε₂, smoothed by 0.1 eV, has peaks of 2.1 at 5.9 eV, 4.7 at 8.7 eV and 4.9 at 10.5 eV."]}, "run_times": {"this_property": ["HSE06 single point with band energies (22 atoms, 16 k-points, bands at 3 k-points, spin-polarised): 54 s on 32 vCPUs (Intel Xeon).", "r²SCAN+U+rVV10 single point with independent-particle optics (22 atoms, 72 k-points, 36-point k-mesh for the optics, 222 bands, k·p interpolation between the k-points, spin-polarised): 3.8 min on 16 vCPUs (Intel Xeon).", "r²SCAN+U+rVV10 single point with independent-particle optics (22 atoms, 72 k-points, 1 k-point for the optics, 58 empty bands, spin-polarised): 94 s on 16 vCPUs (Intel Xeon).", "Together these used 1.9 vCPU-hours."]}}